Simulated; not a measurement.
{"formula": "BaCaZnBi2", "space_group": "Cmc2_1", "property": "lattice thermal conductivity", "of": {"temperature_K": 300}, "method": {"name": "the phonons' Boltzmann equation with three-phonon, four-phonon and isotope scattering, and wave-like tunnelling between branches, on forces from r²SCAN+rVV10", "program": "The DFT code, phono3py 4.13 and FourPhonon 1.3, with our own scripts for the force constants", "known_error": "In our test of r²SCAN near 300 K on 44 crystals that are bonded in three dimensions, it lay typically 13% above single crystals' measured values and 50% above polycrystals', and one in ten was off by a factor of 2."}, "notes": ["The crystal is taken as perfectly ordered, and any mixing of its elements on one kind of site, as in a solid solution, would usually lower the conductivity, and greatly if their masses differ widely.", "The conductivity is a mean over directions, for the perfect lattice as it is at 0 K, whether or not that survives to this temperature.", "The force constants were fitted to the forces in 142 randomly displaced supercells, without the long-range forces of Born charges, for which the crystal's gap in r²SCAN+rVV10 is too narrow.", "The strongest bonds set the cubic forces' share, which says little of a loosely held atom.", "The carriers' medians are weighted by the heat that each mode carries, and that of the free path needn't be the product of the other two. These medians follow whichever modes still carry the heat, so more scattering can raise them.", "Branches are counted from the lowest at each wavevector.", "The phonons' mesh has 810 wavevectors, and a listed mode's share of the heat is that of all its equivalent wavevectors together. The modes nearest Γ also stand for the longer waves that the mesh misses, so their shares, and those of the lowest frequencies, depend on the mesh.", "Tunnelling between branches is in the conductivity, and is left out of the shares of the heat and of the medians.", "An element's sites are numbered in the order in which the structure lists them.", "Wavevectors q are in the reciprocal axes of the conventional cell. After ≡ comes the shortest equivalent one.", "The vibrations are calculated without spin–orbit coupling, which can shift them with such heavy atoms.", "The remaining notes are on the crystal's structure and ground state.", "Without spin–orbit coupling, the gap in r²SCAN+rVV10 of a compound of Pb, Bi or Po can be far wider than the real one, as it is in PbTe and Bi₂Te₃.", "With spin–orbit coupling a gap in r²SCAN+rVV10 is usually too narrow, so it needn't be nearer the real one than the gap without."], "values": {"conductivity_W_per_m_K": 1.5, "conductivity_by_axis_W_per_m_K": {"a": 2.0, "b": 1.4, "c": 1.2}, "isotopically_pure_conductivity_W_per_m_K": 1.5, "conductivity_in_100_nm_grains_W_per_m_K": 1.2, "conductivity_by_axis_within_one_100_nm_grain_W_per_m_K": {"a": 1.5, "b": 1.1, "c": 0.9}, "frequency_below_which_heat_is_carried_in_100_nm_grains_cm-1": {"50%": 44, "90%": 108}, "percent_of_heat_by_the_lowest_three_branches_in_100_nm_grains": 50, "lattice_thermal_diffusivity_mm2_per_s": 1.2, "isochoric_heat_capacity_MJ_per_m3_K": 1.24, "heat_carriers": {"median_free_path_nm": 19, "median_speed_km_per_s": 1.5, "median_lifetime_ps": 12, "percent_of_heat_capacity_that_carries_half_the_heat": 1.7}, "frequency_below_which_heat_is_carried_cm-1": {"50%": 34, "90%": 88}, "percent_of_heat_by_frequency_cm-1": {"0 to 20": 24, "20 to 40": 32, "40 to 60": 20, "60 to 80": 10, "80 to 100": 5, "100 to 120": 1, "120 to 140": 1, "140 to 160": 1, "160 to 180": 2, "over 180": 3}, "percent_of_heat_by_branch": {"1": 19, "2": 19, "3": 23, "4": 6, "5": 3, "6": 4, "7 to 30": 27}, "modes_that_carry_the_most_heat": [{"branch": 3, "at": "q = (1/15, 0, 0)", "equivalent_wavevectors": 2, "frequency_cm-1": 16, "speed_km_per_s": 3.3, "lifetime_ps": 92, "percent_of_heat": 3.5}, {"branch": 3, "at": "q = (1/15, 0, 1/9)", "equivalent_wavevectors": 4, "frequency_cm-1": 21, "speed_km_per_s": 3.0, "lifetime_ps": 43, "percent_of_heat": 2.5}, {"branch": 3, "at": "q = (1/15, 1/3, 1/9)", "equivalent_wavevectors": 8, "frequency_cm-1": 29, "speed_km_per_s": 3.1, "lifetime_ps": 17, "percent_of_heat": 2.1}, {"branch": 3, "at": "q = (0, 1/3, 1/9)", "equivalent_wavevectors": 4, "frequency_cm-1": 21, "speed_km_per_s": 2.6, "lifetime_ps": 37, "percent_of_heat": 1.9}, {"branch": 2, "at": "q = (0, 0, 1/9)", "equivalent_wavevectors": 2, "frequency_cm-1": 9, "speed_km_per_s": 1.9, "lifetime_ps": 140, "percent_of_heat": 1.8}, {"branch": 1, "at": "q = (1/15, 1/3, 1/9)", "equivalent_wavevectors": 8, "frequency_cm-1": 15, "speed_km_per_s": 1.7, "lifetime_ps": 44, "percent_of_heat": 1.6}, {"branch": 3, "at": "q = (1/15, 1/3, 0)", "equivalent_wavevectors": 4, "frequency_cm-1": 27, "speed_km_per_s": 3.4, "lifetime_ps": 17, "percent_of_heat": 1.4}, {"branch": 3, "at": "q = (0, 1/3, 0)", "equivalent_wavevectors": 2, "frequency_cm-1": 18, "speed_km_per_s": 3.0, "lifetime_ps": 33, "percent_of_heat": 1.4}], "heat_capacity_weighted_anharmonic_linewidth_percent_of_frequency": 1.8, "cubic_forces_at_classical_thermal_displacements_percent_of_harmonic": 21, "four_phonon_percent_of_heat_carrying_phonons_scattering": 9, "tunnelling_percent_of_conductivity": 6}, "structure": {"cell": {"a": 4.746, "b": 18.498, "c": 7.447}, "sites": [["Ba", "4a", 0, 0.2022, 0], ["Ca", "4a", 0, 0.014, 0.284], ["Zn", "4a", 0, 0.4122, 0.1273], ["Bi", "4a", 0, 0.1582, 0.5231], ["Bi", "4a", 0, 0.4384, 0.5095]], "relaxed_in": "r²SCAN+rVV10", "starting_structure": "a calculated one from the Open Quantum Materials Database"}, "ground_state": {"method": "r²SCAN+rVV10", "program": "dft", "energy_above_hull_meV_per_atom": 0, "magnetic_order": "none"}, "notes_on_the_results": {"notes": ["The conductivity would be 11% higher without four-phonon scattering, and 1% lower in the relaxation-time approximation.", "Our own correction for the longest sound waves, which phono3py's mesh samples poorly, gives 10% of the conductivity.", "The grains' walls are taken to scatter every phonon. The conductivity in grains includes 0.09 W/(m K) of tunnelling, which was calculated again with the walls' scattering added to the modes' widths. The values by axis within one grain include tunnelling.", "Tunnelling isn't calculated again for the mean values without four-phonon scattering and with one isotope of each element, but is held at 0.09 W/(m K).", "By the fitted force constants, the lowest optical mode at Γ is 44 cm⁻¹, moving the atoms mostly along c, with 51% of its kinetic energy on Ba, 34% on Bi (30% on Bi2) and 13% on Zn; and the lowest mode of the waves that double the cell, at the zone-boundary point q = (1, 0, 0) ≡ (0, 1, 0), is 20 cm⁻¹, moving the atoms mostly along c, with 74% of its kinetic energy on Bi (46% on Bi2 and 28% on Bi1) and 15% on Zn. Under 40 cm⁻¹ the fit can be off by tens of cm⁻¹, and can hide a weak instability. A mode can be low because its atoms are heavy, so these shares needn't show which atom is held most loosely.", "A separate calculation of its harmonic spectrum, by frozen waves, found no imaginary mode at its own wavevectors.", "The remaining notes are on the crystal's structure and ground state.", "Spin–orbit coupling takes the ground state's density of states at the Fermi level from 0.00 to 0.03 per eV per atom."]}, "run_times": {"this_property": ["Drawing of randomly displaced supercells: 1 s on 4 vCPUs (AMD EPYC).", "r²SCAN+rVV10 single point, 146 runs: from 14 s (30 atoms, 18 k-points) to 83 s (50 atoms, 40 k-points) on 16 vCPUs (AMD EPYC), summing to 71 min.", "phono3py and FourPhonon, phonon Boltzmann transport with three-phonon scattering and randomly sampled four-phonon processes, after a fit of force constants to given forces (10 atoms, 810 three-phonon q-points): 3.7 min on 16 vCPUs (AMD EPYC).", "Together these used 20 vCPU-hours."]}}